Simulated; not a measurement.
{"formula": "ZnO", "space_group": "P6_3mc", "property": "electric field gradients and quadrupole couplings", "method": {"name": "r²SCAN", "program": "dft", "known_error": "In our tests on 74 crystals, 83 quadrupole couplings of various elements lay typically 10% from the measured ones, and within 25% four times in five, though small ones can be far off."}, "notes": ["The gradients are for atoms at rest. Vzz is the tensor's principal value of largest size. A coupling is the size of eQVzz/h, for the isotope's tabulated quadrupole moment Q (Stone, IAEA, INDC(NDS)-0833, 2021). A site's number counts its element's sites in the structure's order.", "The remaining notes are on the crystal's structure and ground state.", "A crystal with this formula and space group has been made, but this one began from another, predicted structure, and needn't have the same arrangement of atoms.", "The gap of an oxide of Zn, Cd, In or tetravalent Sn in r²SCAN is often half the real one."], "structure": {"cell": {"a": 3.224, "c": 15.732}, "sites": [["Zn", "2a", 0, 0, 0], ["Zn", "2b", "1/3", "2/3", 0.1665], ["Zn", "2b", "1/3", "2/3", 0.8333], ["O", "2a", 0, 0, 0.1252], ["O", "2b", "1/3", "2/3", 0.292], ["O", "2b", "1/3", "2/3", 0.9588]], "relaxed_in": "r²SCAN", "starting_structure": "a calculated one from the Open Quantum Materials Database"}, "values": {"sites": {"Zn1": {"Vzz_1e21_V_per_m2": 0.0}, "Zn2": {"Vzz_1e21_V_per_m2": 0.165, "asymmetry": 0.0, "Vzz_axis": "along c (towards a neighbouring O)", "isotope": "67Zn", "quadrupole_coupling_size_MHz": 0.488, "highest_NQR_line_MHz": 0.146}, "Zn3": {"Vzz_1e21_V_per_m2": 0.21, "asymmetry": 0.0, "Vzz_axis": "along c (towards a neighbouring O)", "isotope": "67Zn", "quadrupole_coupling_size_MHz": 0.624, "highest_NQR_line_MHz": 0.187}, "O1": {"Vzz_1e21_V_per_m2": 0.013, "asymmetry": 0.0, "isotope": "17O", "quadrupole_coupling_size_MHz": 0.0082, "highest_NQR_line_MHz": 0.0024}, "O2": {"Vzz_1e21_V_per_m2": -0.108, "asymmetry": 0.0, "isotope": "17O", "quadrupole_coupling_size_MHz": 0.067, "highest_NQR_line_MHz": 0.02}, "O3": {"Vzz_1e21_V_per_m2": 0.01, "asymmetry": 0.0, "isotope": "17O", "quadrupole_coupling_size_MHz": 0.0063, "highest_NQR_line_MHz": 0.0019}}}, "ground_state": {"method": "r²SCAN", "program": "dft", "energy_above_hull_meV_per_atom": 6, "magnetic_order": "none"}, "notes_on_the_results": {"notes": ["At Zn1, Vzz is under 0.005 in size, and is counted as zero.", "The remaining notes are on the crystal's structure and ground state.", "The crystal lies 6 meV per atom above another structure of this formula, a measured one (COD 2300450) in space group P6_3mc too but with its atoms arranged differently."]}, "run_times": {"this_property": ["r²SCAN single point with electric field gradients (12 atoms, 432 k-points): 12 s on 4 vCPUs (AMD EPYC)."]}}